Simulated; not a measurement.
{"formula": "Ti4MnPd3", "space_group": "P4/mmm", "property": "magnetic ground state among collinear orders", "method": {"name": "r²SCAN", "program": "dft", "known_error": "On metals with no moment on V to Ni or in an f shell in our tests, it told rightly whether a magnet has a net moment or is an antiferromagnet in 4 of 7, gave moments to 7 of 18 that have no magnetic order, and made weak magnets' moments several times too large. Its competing phases and elements may have used any of our builds. Put on one zero, their energies agreed within 0.13 meV per atom in nine of ten, but about one magnetic run in fifty ended in another state."}, "notes": ["The moments are spins alone, and a site's is that within a sphere whose radius is about 0.4 of its atom's shortest bond.", "A label such as Ti2 counts that element's sites, in the structure's order.", "r²SCAN can give a metal moments that are too large, or that the real one lacks, and can choose the wrong order."], "caution": "Some of these results are doubtful; see the notes after them.", "values": {"magnetic_order": "antiferromagnetic", "kind_of_order_is_decided_in_this_method": false, "net_moment_μB_per_formula_unit": 0.0, "site_moments_μB": {"Ti2": [0.86, -0.86], "Pd1": [0.06, -0.06], "Pd2": [0.06, -0.06]}, "list_of_orders": [{"order": "the ground state's order (spins opposed in none of the Ti2–Ti2 pairs at 2.93 Å, none at 3.70 Å and all at 10.20 Å)", "energy_meV_per_magnetic_atom": -0.2}, {"order": "parallel spins", "energy_meV_per_magnetic_atom": 0}, {"order": "spins opposed in none of the Ti2–Ti2 pairs at 2.93 Å, all at 3.70 Å and all at 10.20 Å", "energy_meV_per_magnetic_atom": 6.0}, {"order": "spins opposed in none of the Ti2–Ti2 pairs at 2.93 Å, all at 3.70 Å and none at 10.20 Å", "energy_meV_per_magnetic_atom": 9.0}]}, "structure": {"cell": {"a": 2.933, "c": 13.895}, "sites": [["Ti", "2g", 0, 0, 0.1037], ["Ti", "2g", 0, 0, 0.367], ["Mn", "1c", 0.5, 0.5, 0], ["Pd", "1d", 0.5, 0.5, 0.5], ["Pd", "2h", 0.5, 0.5, 0.2309]], "relaxed_in": "r²SCAN", "starting_structure": "a calculated one from the Alexandria database"}, "ground_state": {"method": "r²SCAN", "program": "dft", "energy_above_hull_meV_per_atom": 13}, "notes_on_the_results": {"notes": ["By their coarse meshes of k-points, the list's energies can be several meV off.", "The magnetic order is undecided, since the lowest states are too close to rank with confidence. One of them has a net moment of 2.4 μB per formula unit, and the values are for another. Spins are parallel out to 9.99 Å, and opposed in all of the Ti2–Ti2 pairs at 10.20 Å and in none at 10.58 Å. The spins form (001) layers 3.7 to 10.2 Å apart, two up and two down.", "This is the lowest state found from 18 collinear starts. The list's distances and energies, per magnetic atom, are from rougher runs with fewer k-points, on the structure relaxed from parallel spins. With the full k-points, and relaxed only where that promised a gain, this state lies 1.3 meV per magnetic atom below parallel spins. Relaxing this order promised next to no gain, so its structure is the one to which the parallel start relaxed. The list leaves out further states, from +17.1 up. The atoms that count as magnetic here are half of the Ti."]}}